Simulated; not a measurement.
{"formula": "Fe2CoSn3", "space_group": "Cmmm", "property": "Bader charges", "method": {"name": "r²SCAN, with Bader's analysis of the density", "program": "our DFT code", "known_error": "In our tests on over 100 crystals, our DFT code's and VASP's mean charges of an element differed by 0.01 e in the median, and by about 0.3 e at most, in perchlorates, where our DFT code's match a calculation with all the electrons."}, "notes": ["A Bader charge is not an oxidation state: in a salt it's usually smaller, and in an alloy it also counts how the atoms share the space.", "Our own script averages the atoms' charges, and gives any maximum of the density on a bond between two like atoms of a non-metal or metalloid to those atoms.", "Electrons between the atoms, as in an electride, count as an atom's unless the density has a maximum there.", "The values leave out spin–orbit coupling.", "The remaining notes are on the crystal's structure and ground state.", "r²SCAN puts the magnetic metals Cr, Fe and Co too low in energy beside many of their compounds, so one that has been made can seem unstable, most of all where that element is among its competing phases. r²SCAN puts grey tin, the reference for Sn, about 0.1 eV per atom too far below white tin, the metal (against the real difference in Mehl et al., arXiv:2010.07168). So a metal's formation energy can be about 0.1 eV too high for each Sn atom, as our fit to measured intermetallics also finds, with a wide scatter. That changes its energy above the hull only where elemental Sn is a competing phase.", "r²SCAN can give a metal moments that are too large, or that the real one lacks, and can choose the wrong order."], "values": {"mean_charges_e": {"Fe": 0.07, "Co": -0.19, "Sn": 0.02}, "mean_basin_volumes_Å3": {"Fe": 13.0, "Co": 13.6, "Sn": 23.3}}, "structure": {"cell": {"a": 5.29, "b": 9.184, "c": 4.507}, "sites": [["Fe", "4e", 0.25, 0.25, 0], ["Co", "2a", 0, 0, 0], ["Sn", "2b", 0.5, 0, 0], ["Sn", "4j", 0, 0.1674, 0.5]], "relaxed_in": "r²SCAN", "starting_structure": "a calculated one from the Open Quantum Materials Database"}, "ground_state": {"method": "r²SCAN", "program": "our DFT code", "energy_above_hull_meV_per_atom": 167, "magnetic_order": "ferromagnetic"}, "run_times": {"this_property": ["Our DFT code, r²SCAN single point with Bader charges (6 atoms, 768 k-points, spin-polarised): 1.9 min on 4 vCPUs (AMD EPYC)."]}}